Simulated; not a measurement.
{"formula": "NaAg2PtCl8", "space_group": "P2/m", "property": "relaxed structure and formation energy", "method": {"name": "r²SCAN+rVV10", "program": "dft", "known_error": "On layered crystals in our tests, it missed measured formation enthalpies by 0.08 eV per atom and volumes by 1.9% on average. Its competing phases and elements may have used any of our builds. Put on one zero, their energies agreed within 0.13 meV per atom in nine of ten, but about one magnetic run in fifty ended in another state."}, "notes": ["A learned potential took the relaxation's first steps, and DFT finished it. No distortion of lower symmetry was looked for, except any that an order of spins or orbitals brings, so the crystal may be unstable against one.", "The values with spin–orbit coupling rest on a further run, with no atom moved and the spins started along c. All the others leave it out.", "The hull is built from a list of measured and predicted phases of these elements, in the same method. Most of those were relaxed by a learned potential and then loosely by DFT, which in a few left the potential's cell as it was.", "In our tests the cohesive energies of 22 transition metals missed by 0.4 eV per atom on average, and a compound carries its elements' errors in proportion.", "The states at the Fermi level are averaged over about 0.1 eV.", "A label such as Cl1 counts that element's sites, in the structure's order.", "The formation energy is relative to bcc Na, fcc Ag, fcc Pt and Cl₂ molecules.", "Our list of phases has no other structure of this formula, so none was compared.", "Without a U, r²SCAN+rVV10 can turn an insulating oxide or halide with moments into a metal.", "r²SCAN+rVV10 can give a metal moments that are too large, or that the real one lacks, and can choose the wrong order."], "values": {"formation_energy_eV_per_atom": -0.902, "energy_above_hull_meV_per_atom": 29, "cohesive_energy_eV_per_atom": 2.91, "band_gap_eV": 0.0, "states_at_fermi_level_per_eV_per_atom": 0.18, "unenhanced_sommerfeld_coefficient_mJ_per_K2_per_mol_of_atoms": 0.42, "density_g_per_cm3": 4.28, "volume_Å3_per_atom": 23.19, "magnetic_order": "antiferromagnetic", "kind_of_order_is_decided_in_this_method": true, "net_moment_μB_per_formula_unit": 0.0, "formation_energy_with_spin_orbit_eV_per_atom": -0.906, "band_gap_with_spin_orbit_eV": 0.0, "states_at_fermi_level_with_spin_orbit_per_eV_per_atom": 0.18, "dimensions_of_bonding": 2, "is_polar": false, "nearest_neighbours_Å": {"Pt–Cl": 2.33, "Ag–Cl": 2.51, "Na–Cl": 2.75}, "neighbours": {"Na": "6 Cl (4 at 2.75 and 2 at 2.76 Å) [NaCl₆ octahedron, angles 75 to 105°]", "Ag": "6 Cl (2 at 2.51, 2 at 2.71 and 2 at 2.85 Å) [AgCl₆ octahedron, uneven bonds, angles 72 to 98°]", "Pt": "6 Cl at 2.33 Å [PtCl₆ octahedron]", "Cl1": "2 Ag at 2.51 Å and 1 Na at 2.76 Å", "Cl2": "1 Pt at 2.33 Å and 2 Ag at 2.71 Å", "Cl3": "1 Pt at 2.33 Å, 1 Na at 2.75 Å and 1 Ag at 2.85 Å"}, "shortest_distances_of_other_pairs_Å": {"Ag–Ag": 3.46, "Na–Ag": 3.72, "Na–Pt": 3.81, "Ag–Pt": 3.89}, "lowest_mixture_of_other_formulas": [{"formula": "Ag2PtCl6", "space_group": "R-3", "share_of_atoms": 0.375, "formation_energy_eV_per_atom": -0.721, "structure_is_by_analogy": true}, {"formula": "Na2PtCl6", "space_group": "P2_1/c", "share_of_atoms": 0.375, "formation_energy_eV_per_atom": -1.381, "structure_is_from": "Alexandria"}, {"formula": "Ag3Cl5", "space_group": "C2/m", "share_of_atoms": 0.222, "formation_energy_eV_per_atom": -0.621, "structure_is_by_analogy": true}, {"formula": "Cl2", "space_group": "Cmce", "share_of_atoms": 0.028, "formation_energy_eV_per_atom": -0.207, "structure_is_from": "the Materials Project"}], "energy_above_that_mixture_meV_per_atom": 29}, "structure": {"cell": {"a": 6.058, "b": 7.619, "c": 6.583, "beta": 113.65}, "sites": [["Na", "1a", 0, 0, 0], ["Ag", "2k", 0, 0.2274, 0.5], ["Pt", "1b", 0, 0.5, 0], ["Cl", "2m", 0.2738, 0, 0.7517], ["Cl", "2n", 0.2123, 0.5, 0.7729], ["Cl", "4o", 0.2584, 0.2867, 0.2267]], "relaxed_in": "r²SCAN+rVV10", "before_relaxation": {"source": "a calculated one from the Alexandria database", "space_group": "P2/m", "cell": {"a": 6.563, "b": 7.792, "c": 6.786, "beta": 115.31}, "sites": [["Na", "1a", 0, 0, 0], ["Ag", "2k", 0, 0.2299, 0.5], ["Pt", "1b", 0, 0.5, 0], ["Cl", "2m", 0.2528, 0, 0.7514], ["Cl", "2n", 0.192, 0.5, 0.7768], ["Cl", "4o", 0.244, 0.2891, 0.2272]]}}, "notes_on_the_results": {"notes": ["Through its 6 Cl, Na shares edges with 4 Ag and 2 Pt. Through its 6 Cl, Ag shares edges with 2 Na, 2 Ag and 2 Pt. Through its 6 Cl, Pt shares edges with 2 Na and 4 Ag.", "The strongest bonds, judged by their lengths, form layers, and the shortest contact between those is Cl–Cl at 3.32 Å.", "Its Fermi level lies about 0.2 eV below a gap of about 1.1 eV, with 2 holes between them for every 24 atoms."]}, "run_times": {"relaxation_and_ground_state": ["The learned potential PET-MAD, first guess at the structure, which DFT may not use (12 atoms): 10 s on 4 vCPUs (AMD EPYC).", "r²SCAN+rVV10 single point, 2 runs (12 atoms): 12 s (45 k-points, spin-polarised) and 19 s (72 k-points, light settings) on 4 vCPUs.", "r²SCAN+rVV10 single point, 24 runs (spin-polarised, light settings): from 7 s (12 atoms, 90 k-points) to 36 s (24 atoms, 45 k-points) on 16 vCPUs, summing to 5.5 min.", "r²SCAN+rVV10 relaxation, 5 runs (spin-polarised): from 26 s (12 atoms, 336 k-points, 2 steps) to 3.9 min (24 atoms, 192 k-points, 7 steps) on 16 vCPUs, summing to 7.3 min.", "r²SCAN+rVV10 single point with band energies (24 atoms, 192 k-points, bands at 159 k-points, spin-polarised): 1.9 min on 16 vCPUs (Intel Xeon).", "r²SCAN+rVV10 single point with density of states (24 atoms, 40 k-points, 320-point k-mesh for the density of states, spin-polarised): 89 s on 16 vCPUs (Intel Xeon).", "r²SCAN+rVV10+SOC single point with density of states (24 atoms, 40 k-points, 320-point k-mesh for the density of states): 4.2 min on 16 vCPUs (Intel Xeon).", "Together these used 5.5 vCPU-hours."]}}